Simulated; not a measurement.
{"formula": "TaNiAs", "space_group": "Pnma", "property": "Seebeck coefficient against doping and temperature", "of": {"carriers": "electrons"}, "method": {"name": "Boltzmann equation at a constant relaxation time, on r²SCAN's bands with spin–orbit coupling", "program": "The DFT code and BoltzTraP2 26.3.1", "known_error": "In our tests on six undoped semimetals at 300 K, it had the wrong sign in four, and missed the measured coefficients by 9 to 177 μV/K. In later tests with the DFT code on ScAs and WSi₂, whose bands overlap by over 1 eV, it had the right signs, and missed their small coefficients by up to 7 μV/K. Our only test on a doped crystal whose bands overlap by over 0.1 eV in r²SCAN was Cu₃SbSe₄, which is really a semiconductor, and there it missed measured coefficients by up to 340 μV/K."}, "notes": ["BoltzTraP2 interpolated the bands from 777 k-points that symmetry leaves distinct, and misses further points near the edges by about 5 meV.", "Each mass is that of one parabolic band with as many electrons and the same conductivity or Seebeck coefficient. Those are of the electrons alone, and count the undoped crystal's own among them.", "The values without an axis are for grains of all orientations side by side.", "While one sign of carrier conducts, the coefficient depends on how the relaxation time changes with energy, and not on its length. The second set of values has scattering in proportion to the density of states, which in doped crystals missed measurements by more, nearly always falling short, and sometimes had the wrong sign. Among undoped semimetals it had the measured sign in CoSi, NbP, NbAs, TaAs and ScAs, but on r²SCAN's bands not in Fe₂VAl.", "Doping only moves the Fermi level in the static crystal's bands, which is crude at 10²¹ per cm³. Phonon drag and polarons are left out, and whether the crystal can be so doped or so heated isn't calculated."], "caution": "Some of these results are doubtful; see the notes after them.", "values": {"net_doping_per_cm3": [1e+18, 1e+19, 1e+20, 1e+21], "seebeck_coefficient_microvolt_per_K": {"300 K": [32, 30, 16, -48], "600 K": [22, 20, 9, -66], "900 K": [11, 10, 3, -50]}, "seebeck_coefficient_with_scattering_by_density_of_states_microvolt_per_K": {"300 K": [-14, -14, -16, 13], "600 K": [-10, -10, -10, 8], "900 K": [-7, -6, -6, 4]}, "seebeck_coefficient_by_axis_microvolt_per_K": {"a": {"300 K": [24, 23, 11, -42], "600 K": [18, 17, 7, -60], "900 K": [9, 8, 2, -48]}, "b": {"300 K": [17, 15, 2, -45], "600 K": [1, 0, -10, -64], "900 K": [-9, -9, -15, -55]}, "c": {"300 K": [59, 57, 40, -60], "600 K": [46, 45, 31, -75], "900 K": [31, 30, 23, -46]}}, "conductivity_over_relaxation_time_1e18_per_ohm_m_s": {"300 K": [47, 47, 45, 84], "600 K": [62, 62, 61, 83], "900 K": [81, 81, 80, 90]}, "conductivity_over_relaxation_time_by_axis_1e18_per_ohm_m_s": {"a": {"300 K": [55, 55, 53, 90], "600 K": [70, 70, 69, 90], "900 K": [88, 88, 88, 98]}, "b": {"300 K": [45, 45, 44, 90], "600 K": [59, 59, 59, 85], "900 K": [74, 75, 75, 88]}, "c": {"300 K": [41, 41, 37, 73], "600 K": [58, 58, 56, 74], "900 K": [79, 79, 78, 84]}}, "undoped_seebeck_coefficient_microvolt_per_K": {"300 K": 32, "600 K": 22, "900 K": 11}, "undoped_seebeck_coefficient_with_scattering_by_density_of_states_microvolt_per_K": {"300 K": -14, "600 K": -10, "900 K": -7}, "undoped_seebeck_coefficient_by_axis_microvolt_per_K": {"a": {"300 K": 24, "600 K": 18, "900 K": 9}, "b": {"300 K": 17, "600 K": 1, "900 K": -9}, "c": {"300 K": 59, "600 K": 47, "900 K": 31}}, "undoped_conductivity_over_relaxation_time_1e18_per_ohm_m_s": {"300 K": 47, "600 K": 62, "900 K": 81}, "undoped_conductivity_over_relaxation_time_by_axis_1e18_per_ohm_m_s": {"a": {"300 K": 55, "600 K": 70, "900 K": 88}, "b": {"300 K": 45, "600 K": 59, "900 K": 74}, "c": {"300 K": 41, "600 K": 58, "900 K": 79}}, "undoped_carriers_of_each_sign_per_cm3": {"300 K": 1.8e+20, "600 K": 3.1e+20, "900 K": 5.5e+20}, "fermi_level_above_the_conduction_band_bottom_eV": {"300 K": [0.17, 0.17, 0.19, 0.33], "600 K": [0.18, 0.18, 0.2, 0.3], "900 K": [0.19, 0.19, 0.2, 0.28]}, "conductivity_mass_in_electron_masses": {"300 K": [0.21, 0.21, 0.22, 0.34], "600 K": [0.27, 0.27, 0.28, 0.38], "900 K": [0.37, 0.37, 0.38, 0.45]}, "seebeck_mass_in_electron_masses": {"300 K": [0.77, 0.78, 0.84, 1.7], "600 K": [1.1, 1.1, 1.1, 1.6], "900 K": [1.4, 1.4, 1.4, 1.6]}, "highest_power_factor_over_relaxation_time_1e10_W_per_m_K2_s": {"300 K": 20, "600 K": 36, "900 K": 22}, "doping_at_that_power_factor_per_cm3": {"300 K": 1e+21, "600 K": 1e+21, "900 K": 1e+21}, "seebeck_coefficient_at_that_power_factor_microvolt_per_K": {"300 K": -48, "600 K": -66, "900 K": -50}, "overlap_of_these_bands_eV": 0.28}, "structure": {"cell": {"a": 6.301, "b": 3.664, "c": 7.289}, "sites": [["Ta", "4c", 0.0151, 0.25, 0.161], ["Ni", "4c", 0.1654, 0.25, 0.5788], ["As", "4c", 0.2937, 0.25, 0.8815]], "relaxed_in": "r²SCAN", "starting_structure": "a calculated one from the Materials Project"}, "ground_state": {"method": "r²SCAN", "program": "dft", "energy_above_hull_meV_per_atom": 36, "magnetic_order": "none"}, "notes_on_the_results": {"notes": ["The undoped crystal's own electrons and holes change the coefficient by 10 μV/K or more up to 10²⁰ per cm³ at 300 K, up to 10²¹ at 600 K and up to 10²¹ at 900 K, and the second set's often at heavier doping and lower temperature too. Those values, of which some even have their sign reversed, hang on the overlap, and on giving electrons and holes the same relaxation time. r²SCAN can close a real gap. HSE06 gives these bands no gap.", "The bands have an overlap of 0.28 eV, against an overlap of 0.46 eV without spin–orbit coupling. A narrow gap or an overlap can change much with the method, and these results with it.", "Within 0.3 eV of their bottom, the conduction bands have minima at a point near k = (0.5, 0.17, 0.48) (2 valleys, shared by 2 bands, 0.01 eV higher), at a point near k = (0, 0.22, 0) (2 valleys, 0.13 eV higher), at a point near k = (0, 0.05, 0) (2 valleys, 0.22 eV higher) and at a point near k = (0.4, 0, 0.19) (4 valleys, 0.23 eV higher). Here k is in the reciprocal axes of the conventional cell. Valleys with a barrier of under 15 meV between them count as one.", "If the real crystal has a gap, even HSE06 may leave it too narrow or closed, since the structure was relaxed without one, which can move the bonds that set it.", "The undoped values hang on the overlap, and the coefficient above all on the assumption that electrons and holes have the same relaxation time. At 300, 600 and 900 K the two sets disagree even in its sign, so the bands alone don't settle it.", "The highest power factor is sought among the dopings of 10¹⁷ to 10²¹ per cm³ that give the coefficient the carriers' own sign, and leave the Fermi level within 0.5 eV of the overlap. At 300, 600 and 900 K it is still rising at one of those limits. At 300, 600 and 900 K its coefficient is under 100 μV/K in size, so the carriers' own conduction of heat would leave a poor thermoelectric."]}, "run_times": {"this_property": ["r²SCAN+SOC single point with band energies, 7 runs (12 atoms, 320 k-points): from 36 s (bands at 54 k-points) to 60 s (bands at 126 k-points) on 16 vCPUs, summing to 6.2 min.", "BoltzTraP2, band interpolation and Boltzmann transport (12 atoms, 13 bands, 777 irreducible k-points): 46 s on 4 vCPUs (AMD EPYC).", "BoltzTraP2, band interpolation and search for valleys (12 atoms, 13 bands, 777 irreducible k-points): 37 s on 4 vCPUs (AMD EPYC).", "Together these used 1.8 vCPU-hours."]}}